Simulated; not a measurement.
{"formula": "Tl6CdI2Br6", "space_group": "Fm-3m", "property": "relaxed structure and formation energy", "method": {"name": "r²SCAN+rVV10", "program": "our DFT code"}, "notes": ["A learned potential took the relaxation's first steps, and DFT finished it. No distortion of lower symmetry was looked for, except any that an order of spins or orbitals brings, so the crystal may be unstable against one.", "The values with spin–orbit coupling rest on a further run, with no atom moved. All the others leave it out. In our tests on six compounds, our DFT code and VASP differed by 0.01 eV per atom on average in the coupling's effect on the formation energy.", "The hull is built from a list of measured and predicted phases of these elements, in the same method. Most of those were relaxed by a learned potential and then loosely by DFT, which in a few left the potential's cell as it was.", "Without spin–orbit coupling, which lowers free atoms of Tl, Pb, Bi and Po, the cohesive energy is too high.", "Our list of phases has no other structure of this formula, so none was compared.", "Without spin–orbit coupling, the gap in r²SCAN+rVV10 of a halide of Tl or Pb is typically about 10% too narrow.", "With spin–orbit coupling a gap in r²SCAN+rVV10 is usually too narrow, so it needn't be nearer the real one than the gap without."], "structure": {"cell": {"a": 13.351}, "sites": [["Tl", "24d", 0, 0.25, 0.25], ["Cd", "4a", 0, 0, 0], ["I", "8c", 0.25, 0.25, 0.25], ["Br", "24e", 0.2115, 0, 0]], "relaxed_in": "r²SCAN+rVV10", "before_relaxation": {"source": "a calculated one, made by putting other elements into a structure from the Materials Project or the Crystallography Open Database and relaxing it with the learned potential PET-OMat", "space_group": "Fm-3m", "cell": {"a": 13.662}, "sites": [["Tl", "24d", 0, 0.25, 0.25], ["Cd", "4a", 0, 0, 0], ["I", "8c", 0.25, 0.25, 0.25], ["Br", "24e", 0.2101, 0, 0]]}}, "values": {"formation_energy_eV_per_atom": -0.848, "energy_above_hull_meV_per_atom": 73, "cohesive_energy_eV_per_atom": 2.66, "band_gap_eV": 2.66, "gap_is_direct": true, "least_direct_gap_eV": 2.66, "density_g_per_cm3": 5.78, "volume_Å3_per_atom": 39.66, "magnetic_order": "none", "formation_energy_with_spin_orbit_eV_per_atom": -0.78, "band_gap_with_spin_orbit_eV": 2.11, "least_direct_gap_with_spin_orbit_eV": 2.11, "dimensions_of_bonding": 3, "is_polar": false, "nearest_neighbours_Å": {"Cd–Br": 2.82, "Tl–I": 3.34}, "neighbours": {"Tl": "2 I at 3.34 Å and 4 Br at 3.38 Å [TlI₂Br₄ octahedron, angles 72 to 108°]", "Cd": "6 Br at 2.82 Å [CdBr₆ octahedron]", "I": "6 Tl at 3.34 Å", "Br": "1 Cd at 2.82 Å and 4 Tl at 3.38 Å"}, "lowest_mixture_of_other_formulas": [{"formula": "Tl4CdBr6", "space_group": "P4/mnc", "share_of_atoms": 0.733, "formation_energy_eV_per_atom": -0.993, "structure_is_by_analogy": true}, {"formula": "TlI", "space_group": "Cmcm", "share_of_atoms": 0.267, "formation_energy_eV_per_atom": -0.724, "structure_is_from": "the Materials Project"}], "energy_above_that_mixture_meV_per_atom": 73}, "notes_on_the_results": {"notes": ["Through its 2 I and 4 Br, Tl shares edges with 8 Tl and 2 Cd, and corners with 6 Tl (Tl–Br/I–Tl 162 to 180°). Through its 6 Br, Cd shares edges with 12 Tl.", "The formation energy is relative to hcp Tl, hcp Cd, solid I₂ and solid Br₂.", "No moments survive from a start with parallel spins.", "The band gap is direct, at Γ."], "on_the_method": {"known_error": "On compounds with a large volume per atom in our tests, it missed measured formation enthalpies by 0.06 eV per atom and volumes by 1.7% on average. Its competing phases and elements may have used any of our builds. Put on one zero, their energies agreed within 0.13 meV per atom in nine of ten, but about one magnetic run in fifty ended in another state."}}, "run_times": {"relaxation_and_ground_state": ["The learned potential PET-MAD, first guess at the structure, which DFT may not use (15 atoms): 11 s on 4 vCPUs (AMD EPYC).", "Our DFT code, r²SCAN+rVV10 single point, 2 runs (15 atoms, 16 k-points): 13 s and 22 s (spin-polarised) on 4 vCPUs (Intel Xeon).", "Our DFT code, r²SCAN+rVV10 relaxation (15 atoms, 16 k-points, 5 steps): 29 s on 4 vCPUs (Intel Xeon).", "Our DFT code, r²SCAN+rVV10 relaxation (15 atoms, 4×4×4 k-mesh, 2 steps): 5 s on 16 vCPUs (AMD EPYC).", "Our DFT code, r²SCAN+rVV10 single point with band energies (15 atoms, 16 k-points, bands at 22 k-points): 14 s on 16 vCPUs (Intel Xeon).", "Our DFT code, r²SCAN+rVV10 single point with band energies (15 atoms, 16 k-points, bands at 2 k-points): 15 s on 4 vCPUs (Intel Xeon).", "Our DFT code, r²SCAN+rVV10+SOC single point with band energies, 2 runs (15 atoms, 16 k-points): 7 s (with a search for the band edges over many further k-points) and 16 s (bands at 7 k-points) on 16 vCPUs.", "Together these used 17 vCPU-minutes."]}}